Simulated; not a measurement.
{"formula": "RbEu(SO4)2", "space_group": "C2/c", "property": "infrared spectrum", "method": {"name": "r²SCAN, from the harmonic vibrations at Γ and the Born charges, with those charges from Berry phases, and with the electronic permittivity in HSE06", "program": "dft", "known_error": "In our tests of r²SCAN on 200 measured infrared and Raman lines of 41 crystals, half of the frequencies were within 1.6% and nine in ten within 7%, soft ones worst, but no intensity was compared with a measurement; none of those tests was on a magnet."}, "notes": ["In our tests HSE06's electronic permittivity was 5% below the measured one in MnO, but 20 and 51% above it in two compounds of Eu.", "By symmetry, the optical modes are 16Ag + 17Bg, seen in Raman spectra alone; and 18Au + 18Bu, seen in infrared spectra alone.", "Only a few kinds of bond are examined in naming a mode's motion, so it may also stretch others.", "The lines are at their harmonic, transverse frequencies. Stability away from Γ wasn't calculated. Intensities are areas, averaged over directions and for a mole of the formula as it's written. A relative one has the largest as 100, and is null where symmetry forbids the line. Brackets give the direction of the field that is absorbed. Only the main shares of the kinetic energy are given.", "The remaining notes are on the crystal's structure and ground state.", "r²SCAN puts Eu's filled 4f levels too high, which narrows the gap of a compound of divalent Eu or closes it, and its volume can be 5% too small. It also binds trivalent Eu too weakly, by about 0.6 eV for each Eu atom beyond its usual error, in our test against measurement.", "Beside the open 4f shell of trivalent Ce, Eu or Yb, the gap in r²SCAN usually opens at the 4f levels, and was 4 to 8 times too narrow in our tests on five oxides.", "r²SCAN can choose the wrong magnetic order, or give one to a crystal that really has none."], "caution": "Some of these results are doubtful; see the notes after them.", "values": {"infrared_active_lines": 36, "strongest_line_cm-1": 1091, "its_intensity_km_per_mol": 2034, "total_intensity_km_per_mol": 7980, "highest_polar_longitudinal_frequency_cm-1": 1230, "lines": [{"frequency_cm-1": 57, "symmetry": "Bu (⊥ b)", "relative_intensity": 0, "raman_active": false, "kinetic_energy": "Rb 93%"}, {"frequency_cm-1": 58, "symmetry": "Bg", "relative_intensity": null, "raman_active": true, "kinetic_energy": "Eu 47%, O 35%, S 17%"}, {"frequency_cm-1": 63, "symmetry": "Au (∥ b)", "relative_intensity": 0, "raman_active": false, "kinetic_energy": "Rb 89%"}, {"frequency_cm-1": 75, "symmetry": "Bu (⊥ b)", "relative_intensity": 0, "raman_active": false, "kinetic_energy": "Rb 84%"}, {"frequency_cm-1": 77, "symmetry": "Au (∥ b)", "relative_intensity": 0, "raman_active": false, "kinetic_energy": "Rb 89%"}, {"frequency_cm-1": 79, "symmetry": "Au (∥ b)", "relative_intensity": 0, "raman_active": false, "kinetic_energy": "Rb 96%"}, {"frequency_cm-1": 80, "symmetry": "Ag", "relative_intensity": null, "raman_active": true, "kinetic_energy": "Eu 63%, O 27%"}, {"frequency_cm-1": 85, "symmetry": "Bg", "relative_intensity": null, "raman_active": true, "kinetic_energy": "Eu 79%, O 20%"}, {"frequency_cm-1": 92, "symmetry": "Bu (⊥ b)", "relative_intensity": 2, "raman_active": false, "kinetic_energy": "Rb 79%"}, {"frequency_cm-1": 98, "symmetry": "Bu (⊥ b)", "relative_intensity": 3, "raman_active": false, "kinetic_energy": "O 69%, Eu 18%"}, {"frequency_cm-1": 119, "symmetry": "Au (∥ b)", "relative_intensity": 1, "raman_active": false, "kinetic_energy": "O 70%, S 18%"}, {"frequency_cm-1": 130, "symmetry": "Bu (⊥ b)", "relative_intensity": 12, "raman_active": false, "kinetic_energy": "O 47%, Eu 32%, S 19%", "motion": "shifts SO₄ groups"}, {"frequency_cm-1": 144, "symmetry": "Bg", "relative_intensity": null, "raman_active": true, "kinetic_energy": "O 80%", "motion": "turns SO₄ groups"}, {"frequency_cm-1": 145, "symmetry": "Ag", "relative_intensity": null, "raman_active": true, "kinetic_energy": "O 78%, S 22%", "motion": "shifts SO₄ groups"}, {"frequency_cm-1": 150, "symmetry": "Au (∥ b)", "relative_intensity": 0, "raman_active": false, "kinetic_energy": "O 72%, S 23%", "motion": "shifts SO₄ groups"}, {"frequency_cm-1": 159, "symmetry": "Bg", "relative_intensity": null, "raman_active": true, "kinetic_energy": "O 79%, S 19%"}, {"frequency_cm-1": 165, "symmetry": "Bu (⊥ b)", "relative_intensity": 2, "raman_active": false, "kinetic_energy": "O 70%, Eu 17%"}, {"frequency_cm-1": 170, "symmetry": "Bg", "relative_intensity": null, "raman_active": true, "kinetic_energy": "O 71%, S 22%", "motion": "shifts SO₄ groups"}, {"frequency_cm-1": 171, "symmetry": "Ag", "relative_intensity": null, "raman_active": true, "kinetic_energy": "O 63%, S 24%", "motion": "shifts SO₄ groups"}, {"frequency_cm-1": 172, "symmetry": "Au (∥ b)", "relative_intensity": 8, "raman_active": false, "kinetic_energy": "O 66%, Eu 27%"}, {"frequency_cm-1": 179, "symmetry": "Bu (⊥ b)", "relative_intensity": 3, "raman_active": false, "kinetic_energy": "O 57%, Eu 32%"}, {"frequency_cm-1": 185, "symmetry": "Ag", "relative_intensity": null, "raman_active": true, "kinetic_energy": "O 70%, Eu 16%"}, {"frequency_cm-1": 189, "symmetry": "Ag", "relative_intensity": null, "raman_active": true, "kinetic_energy": "O 88%", "motion": "turns SO₄ groups"}, {"frequency_cm-1": 192, "symmetry": "Au (∥ b)", "relative_intensity": 0, "raman_active": false, "kinetic_energy": "O 76%, S 21%", "motion": "shifts SO₄ groups"}, {"frequency_cm-1": 196, "symmetry": "Bg", "relative_intensity": null, "raman_active": true, "kinetic_energy": "O 57%, Eu 28%"}, {"frequency_cm-1": 198, "symmetry": "Ag", "relative_intensity": null, "raman_active": true, "kinetic_energy": "O 87%", "motion": "turns SO₄ groups"}, {"frequency_cm-1": 205, "symmetry": "Au (∥ b)", "relative_intensity": 6, "raman_active": false, "kinetic_energy": "O 86%", "motion": "turns SO₄ groups"}, {"frequency_cm-1": 206, "symmetry": "Bg", "relative_intensity": null, "raman_active": true, "kinetic_energy": "O 87%", "motion": "turns SO₄ groups"}, {"frequency_cm-1": 207, "symmetry": "Bu (⊥ b)", "relative_intensity": 9, "raman_active": false, "kinetic_energy": "O 84%", "motion": "turns SO₄ groups"}, {"frequency_cm-1": 218, "symmetry": "Bu (⊥ b)", "relative_intensity": 0, "raman_active": false, "kinetic_energy": "O 99%", "motion": "turns SO₄ groups"}, {"frequency_cm-1": 221, "symmetry": "Bg", "relative_intensity": null, "raman_active": true, "kinetic_energy": "O 70%, Eu 21%", "motion": "stretches Eu–O"}, {"frequency_cm-1": 224, "symmetry": "Ag", "relative_intensity": null, "raman_active": true, "kinetic_energy": "O 84%", "motion": "turns SO₄ groups"}, {"frequency_cm-1": 231, "symmetry": "Au (∥ b)", "relative_intensity": 4, "raman_active": false, "kinetic_energy": "O 86%", "motion": "turns SO₄ groups"}, {"frequency_cm-1": 434, "symmetry": "Bu (⊥ b)", "relative_intensity": 2, "raman_active": false, "kinetic_energy": "O 100%", "motion": "bends SO₄ groups"}, {"frequency_cm-1": 434, "symmetry": "Bg", "relative_intensity": null, "raman_active": true, "kinetic_energy": "O 99%", "motion": "bends SO₄ groups"}, {"frequency_cm-1": 438, "symmetry": "Ag", "relative_intensity": null, "raman_active": true, "kinetic_energy": "O 100%", "motion": "bends SO₄ groups"}, {"frequency_cm-1": 441, "symmetry": "Au (∥ b)", "relative_intensity": 2, "raman_active": false, "kinetic_energy": "O 100%", "motion": "bends SO₄ groups"}, {"frequency_cm-1": 461, "symmetry": "Bg", "relative_intensity": null, "raman_active": true, "kinetic_energy": "O 100%", "motion": "bends SO₄ groups"}, {"frequency_cm-1": 469, "symmetry": "Ag", "relative_intensity": null, "raman_active": true, "kinetic_energy": "O 99%", "motion": "bends SO₄ groups"}, {"frequency_cm-1": 473, "symmetry": "Bu (⊥ b)", "relative_intensity": 4, "raman_active": false, "kinetic_energy": "O 100%", "motion": "bends SO₄ groups"}, {"frequency_cm-1": 492, "symmetry": "Au (∥ b)", "relative_intensity": 0, "raman_active": false, "kinetic_energy": "O 98%", "motion": "bends SO₄ groups"}, {"frequency_cm-1": 579, "symmetry": "Bu (⊥ b)", "relative_intensity": 2, "raman_active": false, "kinetic_energy": "O 75%, S 25%", "motion": "bends SO₄ groups"}, {"frequency_cm-1": 580, "symmetry": "Bu (⊥ b)", "relative_intensity": 14, "raman_active": false, "kinetic_energy": "O 74%, S 26%", "motion": "bends SO₄ groups"}, {"frequency_cm-1": 587, "symmetry": "Au (∥ b)", "relative_intensity": 6, "raman_active": false, "kinetic_energy": "O 77%, S 23%", "motion": "bends SO₄ groups"}, {"frequency_cm-1": 591, "symmetry": "Bg", "relative_intensity": null, "raman_active": true, "kinetic_energy": "O 77%, S 23%", "motion": "bends SO₄ groups"}, {"frequency_cm-1": 597, "symmetry": "Ag", "relative_intensity": null, "raman_active": true, "kinetic_energy": "O 79%, S 21%", "motion": "bends SO₄ groups"}, {"frequency_cm-1": 602, "symmetry": "Au (∥ b)", "relative_intensity": 1, "raman_active": false, "kinetic_energy": "O 81%, S 19%", "motion": "bends SO₄ groups"}, {"frequency_cm-1": 609, "symmetry": "Ag", "relative_intensity": null, "raman_active": true, "kinetic_energy": "O 81%, S 19%", "motion": "bends SO₄ groups"}, {"frequency_cm-1": 609, "symmetry": "Bg", "relative_intensity": null, "raman_active": true, "kinetic_energy": "O 80%, S 19%", "motion": "bends SO₄ groups"}, {"frequency_cm-1": 634, "symmetry": "Bu (⊥ b)", "relative_intensity": 11, "raman_active": false, "kinetic_energy": "O 77%, S 23%", "motion": "bends SO₄ groups"}, {"frequency_cm-1": 634, "symmetry": "Bg", "relative_intensity": null, "raman_active": true, "kinetic_energy": "O 77%, S 23%", "motion": "bends SO₄ groups"}, {"frequency_cm-1": 642, "symmetry": "Au (∥ b)", "relative_intensity": 6, "raman_active": false, "kinetic_energy": "O 78%, S 22%", "motion": "bends SO₄ groups"}, {"frequency_cm-1": 650, "symmetry": "Ag", "relative_intensity": null, "raman_active": true, "kinetic_energy": "O 79%, S 20%", "motion": "bends SO₄ groups"}, {"frequency_cm-1": 981, "symmetry": "Bg", "relative_intensity": null, "raman_active": true, "kinetic_energy": "O 100%", "motion": "stretches S–O symmetrically"}, {"frequency_cm-1": 982, "symmetry": "Au (∥ b)", "relative_intensity": 0, "raman_active": false, "kinetic_energy": "O 99%", "motion": "stretches S–O symmetrically"}, {"frequency_cm-1": 982, "symmetry": "Bu (⊥ b)", "relative_intensity": 0, "raman_active": false, "kinetic_energy": "O 99%", "motion": "stretches S–O symmetrically"}, {"frequency_cm-1": 985, "symmetry": "Ag", "relative_intensity": null, "raman_active": true, "kinetic_energy": "O 100%", "motion": "stretches S–O symmetrically"}, {"frequency_cm-1": 1071, "symmetry": "Bu (⊥ b)", "relative_intensity": 49, "raman_active": false, "kinetic_energy": "O 57%, S 43%", "motion": "stretches S–O antisymmetrically"}, {"frequency_cm-1": 1074, "symmetry": "Au (∥ b)", "relative_intensity": 31, "raman_active": false, "kinetic_energy": "O 57%, S 43%", "motion": "stretches S–O antisymmetrically"}, {"frequency_cm-1": 1076, "symmetry": "Bg", "relative_intensity": null, "raman_active": true, "kinetic_energy": "O 58%, S 42%", "motion": "stretches S–O antisymmetrically"}, {"frequency_cm-1": 1079, "symmetry": "Ag", "relative_intensity": null, "raman_active": true, "kinetic_energy": "O 56%, S 44%", "motion": "stretches S–O antisymmetrically"}, {"frequency_cm-1": 1091, "symmetry": "Bu (⊥ b)", "relative_intensity": 100, "raman_active": false, "kinetic_energy": "O 56%, S 44%", "motion": "stretches S–O antisymmetrically"}, {"frequency_cm-1": 1094, "symmetry": "Bg", "relative_intensity": null, "raman_active": true, "kinetic_energy": "O 55%, S 44%", "motion": "stretches S–O antisymmetrically"}, {"frequency_cm-1": 1101, "symmetry": "Ag", "relative_intensity": null, "raman_active": true, "kinetic_energy": "O 55%, S 45%", "motion": "stretches S–O antisymmetrically"}, {"frequency_cm-1": 1112, "symmetry": "Au (∥ b)", "relative_intensity": 89, "raman_active": false, "kinetic_energy": "O 56%, S 44%", "motion": "stretches S–O antisymmetrically"}, {"frequency_cm-1": 1113, "symmetry": "Ag", "relative_intensity": null, "raman_active": true, "kinetic_energy": "O 55%, S 44%", "motion": "stretches S–O antisymmetrically"}, {"frequency_cm-1": 1114, "symmetry": "Bu (⊥ b)", "relative_intensity": 21, "raman_active": false, "kinetic_energy": "O 57%, S 43%", "motion": "stretches S–O antisymmetrically"}, {"frequency_cm-1": 1129, "symmetry": "Bg", "relative_intensity": null, "raman_active": true, "kinetic_energy": "O 55%, S 44%", "motion": "stretches S–O antisymmetrically"}, {"frequency_cm-1": 1179, "symmetry": "Au (∥ b)", "relative_intensity": 3, "raman_active": false, "kinetic_energy": "O 55%, S 45%", "motion": "stretches S–O antisymmetrically"}]}, "structure": {"cell": {"a": 13.48, "b": 5.395, "c": 9.569, "beta": 102.47}, "sites": [["Rb", "4c", 0.25, 0.25, 0], ["Eu", "4e", 0, 0.1733, 0.25], ["S", "8f", 0.0867, 0.2655, 0.612], ["O", "8f", 0.0221, 0.1959, 0.9092], ["O", "8f", 0.1061, 0.4928, 0.1848], ["O", "8f", 0.1169, 0.2792, 0.4724], ["O", "8f", 0.1443, 0.0654, 0.7017]], "relaxed_in": "r²SCAN", "starting_structure": "a calculated one from the Materials Project"}, "ground_state": {"method": "r²SCAN", "program": "dft", "energy_above_hull_meV_per_atom": 0, "magnetic_order": "ferromagnetic", "kind_of_order_is_decided_in_this_method": false}, "notes_on_the_results": {"notes": ["The second strongest line, at 1112 cm⁻¹, is 89% as strong as the strongest, so a small error could make them change places.", "The Born charges, as means over directions and each element's atoms, are 1.33 for Rb, 3.81 for Eu, 3.79 for S and −1.59 for O. A line's dipole needn't follow from the mean Born charges, since their principal values run from 2.21 to 4.75 for Eu, from 2.29 to 4.86 for S and from −3.18 to −0.83 for O.", "The remaining notes are on the crystal's structure and ground state.", "Learned potentials relaxed some other structures of this formula and put them higher, and DFT didn't calculate them, so one may still be lower.", "Its Eu has a moment of about 6 μB, which marks it as trivalent, or nearly so. The real trivalent ion has no moment in its ground state, since its orbital moment, which is left out here, cancels its spin. r²SCAN also puts its one empty majority-spin 4f level at or just above the Fermi level, which closes any real gap or makes it far too narrow.", "The magnetic order is undecided, since the lowest states are too close to rank with confidence."]}, "run_times": {"this_property": ["r²SCAN finite-difference Γ-point phonons with their ground state (24 atoms, 120 k-points, spin-polarised): 48 min on 16 vCPUs (Intel Xeon).", "r²SCAN single point with Berry-phase polarisation, 37 runs (24 atoms, 196 k-points, spin-polarised): 42 s to 4.2 min each on 16 vCPUs, summing to 87 min.", "HSE06 single point (24 atoms, 30 k-points, spin-polarised): 90 s on 16 vCPUs (Intel Xeon).", "HSE06 DFPT permittivity and Born charges with their ground state (24 atoms, 30 k-points, further k-points of its own for the field's response, spin-polarised): 11 min on 32 vCPUs (Intel Xeon).", "Together these used 43 vCPU-hours."]}}